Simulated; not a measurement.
{"formula": "CsNa3Sr4Cl12", "space_group": "Im-3", "property": "electric field gradients and quadrupole couplings", "method": {"name": "r²SCAN+rVV10", "program": "dft", "known_error": "In our tests on 74 crystals, 83 quadrupole couplings of various elements lay typically 10% from the measured ones, and within 25% four times in five, though small ones can be far off."}, "notes": ["The gradients are for atoms at rest. Vzz is the tensor's principal value of largest size. A coupling is the size of eQVzz/h, for the isotope's tabulated quadrupole moment Q (Stone, IAEA, INDC(NDS)-0833, 2021).", "The remaining notes are on the crystal's structure and ground state.", "The gap of a halide in r²SCAN+rVV10 is typically 25 to 35% too narrow, by our tests."], "structure": {"cell": {"a": 10.655}, "sites": [["Cs", "2a", 0, 0, 0], ["Na", "6b", 0, 0.5, 0.5], ["Sr", "8c", 0.25, 0.25, 0.25], ["Cl", "24g", 0, 0.1734, 0.3109]], "relaxed_in": "r²SCAN+rVV10", "starting_structure": "a calculated one from the Alexandria database"}, "values": {"sites": {"Cs": {"Vzz_1e21_V_per_m2": 0.0}, "Na": {"Vzz_1e21_V_per_m2": 1.75, "asymmetry": 0.17, "isotope": "23Na", "quadrupole_coupling_size_MHz": 4.41, "highest_NQR_line_MHz": 2.21}, "Sr": {"Vzz_1e21_V_per_m2": 0.46, "asymmetry": 0.0, "isotope": "87Sr", "quadrupole_coupling_size_MHz": 3.41, "highest_NQR_line_MHz": 0.569}, "Cl": {"Vzz_1e21_V_per_m2": -2.03, "asymmetry": 0.79, "Vzz_axis": "at 77° to its shortest bond (to Na)", "isotope": "35Cl", "quadrupole_coupling_size_MHz": 4.01, "highest_NQR_line_MHz": 2.21}}}, "ground_state": {"method": "r²SCAN+rVV10", "program": "dft", "energy_above_hull_meV_per_atom": 74, "magnetic_order": "none"}, "notes_on_the_results": {"notes": ["By Löwdin's projections, Cl's p orbital along the axis of Vzz holds 1.88 electrons, and the two across it 1.85 each on average. These counts move charge from anions to cations, so they compare only between sites with like neighbours, and to about 0.03 electron. In our tests an imbalance of under 0.2 electron followed the gradient poorly."]}, "run_times": {"this_property": ["r²SCAN+rVV10 single point with electric field gradients (20 atoms, 4×4×4 k-mesh): 13 s on 4 vCPUs (AMD EPYC).", "r²SCAN+rVV10 single point (20 atoms, 4×4×4 k-mesh): 14 s on 4 vCPUs (AMD EPYC).", "Together these used 1.8 vCPU-minutes."]}}